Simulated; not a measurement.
{"formula": "MgCd2Te3", "space_group": "Cc", "property": "point defect", "of": {"defect": "interstitial H"}, "method": {"name": "DD-RSH-CAM supercell at one k-point, with the atoms held where r²SCAN+rVV10 left them after a search in PBEsol, and corrected for its size", "program": "VASP 6.6.1, with our DFT code for the band gap and the permittivities, and pydefect 0.10.1 for the correction", "known_error": "Hydrogen's levels were 0.13 eV from measured ones on average in eight semiconductors."}, "notes": ["Charges from +1 to −1 were calculated, in a supercell of 48 atoms whose images lie 12.1 Å apart. There, at one mean-value k-point, away from Γ, VASP relaxed eleven defect structures with PBEsol, and then, with r²SCAN+rVV10, the best at each charge that the defect held. A relaxation stops, often at its first step in the second functional, once it is predicted to gain under 4 meV more in the first or 8 meV in the second, and that gain is counted. One that runs out of steps may have up to 50 meV left. The size correction (after Kumagai and Oba) uses a static permittivity of 9.1 to 9.2 by axis.", "VASP then ran DD-RSH-CAM on four of the defect's structures and on the perfect cell, with the atoms held. Those are the states that were stable in r²SCAN or might become so, and the hybrid hasn't tested any other charge. The valence-band top is the perfect cell's highest level, moved by r²SCAN's step from its k-point to the true top, and the gap of 2.6 eV is DD-RSH-CAM's by our DFT code. These values leave out spin–orbit coupling, which narrows the ground state's gap by 0.26 eV. DD-RSH-CAM's share of exact exchange falls from 100% at short range to 16% at long range, which is the inverse of the crystal's electronic permittivity, and is half way between at 0.4 Å.", "Only its likeliest places were calculated, so a lower one may have been missed. Only the nearest neighbours are listed, so longer bonds may be left out.", "The remaining notes are on the crystal's structure and ground state.", "The gap in r²SCAN+rVV10 is typically 20 to 30% too narrow, by our tests.", "With spin–orbit coupling a gap in r²SCAN+rVV10 is usually too narrow, so it needn't be nearer the real one than the gap without."], "structure": {"cell": {"a": 7.946, "b": 13.766, "c": 7.953, "beta": 109.47}, "sites": [["Mg", "4a", 0, 0.0829, 0], ["Cd", "4a", 0.0007, 0.2493, 0.5018], ["Cd", "4a", 0.0013, 0.4166, 0.0012], ["Te", "4a", 0.3715, 0.0836, 0.1244], ["Te", "4a", 0.3776, 0.2522, 0.6251], ["Te", "4a", 0.3784, 0.4189, 0.1291]], "relaxed_in": "r²SCAN+rVV10", "starting_structure": "a calculated one from the Alexandria database"}, "values": {"host_band_gap_eV": 2.63, "stable_charges": [1, -1], "transition_levels": [{"charges": "+1/-1", "above_valence_band_eV": 1.44, "below_conduction_band_eV": 1.19}]}, "ground_state": {"method": "r²SCAN+rVV10", "program": "our DFT code", "energy_above_hull_meV_per_atom": 2, "magnetic_order": "none"}, "notes_on_the_results": {"notes": ["As the Fermi level rises through the gap, the defect's charge goes from +1 to −1. (+1/−1) lies 1.44 eV above the valence-band top and 1.19 eV below the conduction-band bottom. It takes more than one electron at once (negative U), and there the charge 0 lies 0.58 eV higher.", "Counting from the valence-band top, the study from r²SCAN+rVV10's energies, in HSE06's gap of 2.1 eV, has (+1/−1) at 1.09 eV. That puts (+1/−1) 1.06 eV below HSE06's conduction-band bottom.", "At a charge of +1, it has 1 Te at 1.68 Å. At a charge of −1, it has 2 Mg at 1.90 Å, and 2 Mg atoms have moved 0.7 to 0.8 Å towards it."]}, "run_times": {"this_property": ["Our DFT code, r²SCAN DFPT permittivity and Born charges with their ground state (12 atoms, 36 k-points, 180-point k-mesh for the density and further k-points of its own for the field's response): 9 s on one H100 GPU.", "Our DFT code, RPA@r²SCAN dielectric matrix at one q-point with its ground state (12 atoms, 1 k-point, 1,711 empty bands, 150 eV screening cutoff): 38 s on 16 vCPUs (Intel Xeon).", "Our DFT code, DD-RSH-CAM single point (12 atoms, 3×3×3 k-mesh): 93 s on 16 vCPUs (AMD EPYC).", "Our DFT code, r²SCAN single point, 2 runs (12 atoms): 16 s (3×3×3 k-mesh) and 43 s (96 k-points) on 4 vCPUs (Intel Xeon 6975P-C).", "Our DFT code, r²SCAN single point with band energies, 3 runs (12 atoms): from 18 s (3×3×3 k-mesh, bands at 5 k-points) to 40 s (3×3×3 k-mesh, bands at 80 k-points) on 4 vCPUs, summing to 88 s.", "Our DFT code, HSE06 single point (12 atoms, 3×3×3 k-mesh): 2.4 min on 16 vCPUs (AMD EPYC).", "Our DFT code, r²SCAN DFPT Γ-point phonons, permittivity and Born charges with their ground state (12 atoms, 36 k-points, 180-point k-mesh for the density and further k-points of its own for the field's response): 11 s on one H100 GPU.", "pydefect, finite-size charge corrections, 17 runs: 2 to 4 s each on 4 vCPUs (AMD EPYC), summing to 44 s.", "Its runs, timed or not, include those on the perfect crystal, and the semilocal search for the defect's structures."]}}